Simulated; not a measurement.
{"formula": "La3AuAl3Sn2", "space_group": "P-62m", "property": "Mössbauer parameters", "of": {"nucleus": "119Sn"}, "method": {"name": "r²SCAN", "program": "dft", "known_error": "In our tests its isomer shifts missed 27 measured ones by 0.12 mm/s on average, and its splittings were typically a quarter off, and too large for tin(II)."}, "notes": ["The parameters are for atoms at rest. Velocities are for the γ ray of 23.87 keV. The splitting has the sign of eQVzz, for the excited level's tabulated quadrupole moment Q of −132 mb (Stone, IAEA, INDC(NDS)-0833, 2021).", "The isomer shift is against CaSnO₃ or SnO₂, from the density at the nucleus by a straight line that is fitted to the measured shifts of 27 sites. How well it ranks similar crystals hasn't been tested.", "Spin–orbit coupling is left out, which can move the gradients at and beside Au and Sn. In our tests it moved some heavy elements' by next to nothing, and Bi's in Bi₂Se₃ by over half."], "structure": {"cell": {"a": 7.634, "c": 4.55}, "sites": [["La", "3f", 0.4, 0, 0], ["Au", "1a", 0, 0, 0], ["Al", "3g", 0.783, 0, 0.5], ["Sn", "2d", "1/3", "2/3", 0.5]], "relaxed_in": "r²SCAN", "starting_structure": "a calculated one from the Alexandria database"}, "values": {"sites": {"Sn": {"isomer_shift_mm_per_s": 1.98, "quadrupole_splitting_mm_per_s": 1.82, "Vzz_1e21_V_per_m2": -22.0, "asymmetry": 0, "Vzz_axis": "along c"}}}, "ground_state": {"method": "r²SCAN", "program": "dft", "energy_above_hull_meV_per_atom": 113, "magnetic_order": "none"}, "notes_on_the_results": {"notes": ["By Löwdin's projections, Sn's valence shell holds 1.31 s and 2.90 p electrons, of which the p orbital along the axis of Vzz holds 1.11 electrons, and the two across it 0.90 each on average. These counts move charge from anions to cations, so they compare only between sites with like neighbours, and to about 0.03 electron. In our tests such counts followed large changes of a gradient, but not always those of about 10%. In a few test crystals an s electron was worth about +3.6 mm/s of shift, and a p electron −0.4."]}, "run_times": {"this_property": ["r²SCAN single point with electric field gradients (9 atoms, 2,178 k-points): 23 s on 16 vCPUs (AMD EPYC).", "r²SCAN single point with electric field gradients (9 atoms, 1,134 k-points): 49 s on 4 vCPUs (AMD EPYC).", "r²SCAN single point (9 atoms, 539 k-points): 35 s on 4 vCPUs (AMD EPYC).", "Together these used 12 vCPU-minutes."]}}